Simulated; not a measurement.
{"formula": "FeBO3", "space_group": "R-3c", "property": "the electronic and static permittivities, Born charges and optical vibrations at Γ", "method": {"name": "the dielectric response, starting from the crystal as relaxed in r²SCANh", "program": "our DFT code", "run_in": "r²SCAN, with HSE06's ε∞", "as_run": ["A magnet's response isn't set up here in r²SCANh, so the crystal was relaxed again in r²SCAN. Its cell is then 0.6% larger, and its gap on the k-mesh is 1.80 eV."], "in_general": "Perturbation theory gives the electronic permittivity and, except in most magnets, the Born charges. Where it can't take the ground state's functional, another stands in. Harmonic vibrations give the ions' part. Against measurements, r²SCAN's electronic permittivity was typically 5% off (HSE06's 2%), at worst 31% high or 66% low, and the top frequency 3%. Across 120 crystals, r²SCAN's static permittivity was typically 4% off below 20, and 21% above. Our DFT code gives the electrons' response and force constants. A repeat uses VASP. Our own scripts take slopes where runs give only forces or Berry phases, impose symmetry and sum rules, find the modes, and apply Gonze and Lee's formulas.", "caveats": ["Our DFT code calculated the vibrations at Γ and the Born charges in r²SCAN, from the forces and the Berry phases with atoms moved, for the relaxed crystal, in its magnetic order. Perturbation theory here doesn't take that functional with spin, so the electronic permittivity is HSE06's, on the same structure. In our tests HSE06's electronic permittivity was 5% below the measured one in MnO, and 7 to 25% below PBEsol+U's in four oxides."]}, "notes": ["A magnet's response isn't set up here in r²SCANh, so the crystal was relaxed again in r²SCAN. Its cell is then 0.6% larger, and its gap on the k-mesh is 1.80 eV.", "Our DFT code calculated the vibrations at Γ and the Born charges in r²SCAN, from the forces and the Berry phases with atoms moved, for the relaxed crystal, in its magnetic order. Perturbation theory here doesn't take that functional with spin, so the electronic permittivity is HSE06's, on the same structure. In our tests HSE06's electronic permittivity was 5% below the measured one in MnO, and 7 to 25% below PBEsol+U's in four oxides."], "structure": {"cell": {"a": 4.614, "c": 14.466}, "sites": [["Fe", "6b", 0, 0, 0], ["B", "6a", 0, 0, 0.25], ["O", "18e", 0.2978, 0, 0.25]], "relaxed_in": "r²SCANh", "starting_structure": "a measured one from the Crystallography Open Database"}, "values": {"electronic_permittivity": "4.42 (in HSE06, on the structure from r²SCAN)", "static_permittivity": 17.1, "refractive_index": "2.103 (in HSE06, on the structure from r²SCAN)", "birefringence": "0.068 (in HSE06, on the structure from r²SCAN)", "lowest_optical_vibration_at_Γ_in_cm⁻¹": "213 (in r²SCAN)", "highest_vibration_at_Γ_without_the_longitudinal_shift_in_cm⁻¹": "1216 (in r²SCAN)", "highest_vibration_at_Γ_with_the_longitudinal_shift_in_cm⁻¹": 1388}, "notes_on_the_results": {"notes": ["Electronic permittivity ε∞, with the ions held: 4.52 in the plane of a and b and 4.23 along c, with a mean of 4.42. Well below the gap and above the vibrations, the mean gives a refractive index of 2.103, and the birefringence is 0.068, with the lower index for a field along c.", "Born charges in e, as means over directions: Fe +4.30, B +2.58 (principal values +0.95, +3.40 and +3.40), O −2.29 (principal values −2.94, −2.82 and −1.13).", "Static permittivity, with the ions free and the cell held: 16.4 in the plane of a and b and 18.6 along c, with a mean of 17.1. Of the 12.7 that the ions add to the mean, 3.90 comes from the vibration at 328 cm⁻¹ (kinetic energy 67% O and 28% Fe), 3.87 from that at 221 cm⁻¹ (47% Fe and 47% O) and 1.50 from that at 213 cm⁻¹ (75% Fe and 23% O). The polar vibrations' mean frequency, weighted by what each adds and taken over inverse squares, is 270 cm⁻¹.", "Optical vibrations at Γ, without the longitudinal shift, run from 213 to 1216 cm⁻¹, and number 27. The lowest one's kinetic energy is 75% Fe and 23% O, and the highest one's 75% B and 25% O. With the field that a long polar wave brings, the highest frequency in any direction is 1388 cm⁻¹, and that vibration's kinetic energy is 69% B and 31% O.", "For comparison, the crystal was relaxed again and calculated wholly in PBEsol, with a U of 3.5 eV on Fe. Its volume there is 0.4% larger. That gives a mean electronic permittivity of 5.85 and a static one of 16.6, with the lowest vibration at 211 cm⁻¹."]}, "run_times": {"this_calculation": ["Our DFT code, r²SCAN single point, 2 runs (10 atoms, spin-polarised): 10 s (100 k-points) and 16 s (448 k-points) on 4 vCPUs (Intel Xeon).", "Our DFT code, r²SCAN relaxation (10 atoms, 100 k-points, spin-polarised, 6 steps): 13 s on 4 vCPUs (Intel Xeon).", "Our DFT code, r²SCAN single point with band energies, 2 runs (10 atoms, 448 k-points, spin-polarised): 4 s (bands at 48 k-points) and 7 s (bands at 139 k-points) on 16 vCPUs (AMD EPYC).", "Our DFT code, r²SCAN finite-difference Γ-point phonons with their ground state (10 atoms, 196 k-points, spin-polarised): 1.7 min on 16 vCPUs (AMD EPYC).", "Our DFT code, r²SCAN single point with Berry-phase polarisation (10 atoms, 7×7×7 k-mesh, spin-polarised): 53 s on 4 vCPUs (Intel Xeon).", "Our DFT code, r²SCAN single point with Berry-phase polarisation, 5 runs (10 atoms, 7×7×7 k-mesh, spin-polarised): 24 to 44 s each on 16 vCPUs, summing to 2.8 min.", "Our DFT code, HSE06 single point (10 atoms, 4×4×4 k-mesh, spin-polarised): 11 s on 16 vCPUs (AMD EPYC).", "Our DFT code, HSE06 DFPT permittivity and Born charges with their ground state (10 atoms, 4×4×4 k-mesh, 4×4×4 k-mesh for the field's response in a reduced basis, 3×3×3 k-mesh for the exact exchange in that response, spin-polarised): 6.8 min on 16 vCPUs (AMD EPYC).", "Our DFT code, PBEsol+U single point, 2 runs (10 atoms, spin-polarised): 8 s (100 k-points) and 18 s (448 k-points) on 4 vCPUs (Intel Xeon).", "Our DFT code, PBEsol+U relaxation (10 atoms, 100 k-points, spin-polarised, 6 steps): 11 s on 4 vCPUs (Intel Xeon).", "Our DFT code, PBEsol+U single point with band energies (10 atoms, 448 k-points, bands at 139 k-points, spin-polarised): 6 s on 16 vCPUs (AMD EPYC).", "Our DFT code, PBEsol+U single point with band energies (10 atoms, 448 k-points, bands at 58 k-points, spin-polarised): 18 s on 4 vCPUs (Intel Xeon).", "Our DFT code, PBEsol+U DFPT Γ-point phonons, permittivity and Born charges with their ground state (10 atoms, 196 k-points, 256-point k-mesh for the field's response in a reduced basis, spin-polarised): 3.0 min on 16 vCPUs (AMD EPYC).", "Together these used 4.1 vCPU-hours."]}}